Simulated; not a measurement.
{"material": "amorphous Si₁O₁.₄₅N₀.₃₆ on GaN", "family": "amorphous insulators on GaN and silicon carbide", "design": {"channel": "GaN", "host": "Si", "guest": null, "share": 0.3, "nitrogen": 0.2}, "what": "one cell of amorphous Si₁O₁.₄₅N₀.₃₆", "formula": "N16O62Si43", "method": "Quenched from the melt with the learned potential PET-MAD, which also gave the vibrations, and relaxed with its cell in r²SCAN (our DFT code). The gap with vibrations is from one snapshot, so its difference from the gap at rest is noisy. A gap is at Γ. It passes over one filled level for every 20 anions, and up to as many empty ones that are spread over fewer than ten atoms. The optical permittivity is from r²SCAN in VASP.", "check_against_measurements": {"summary": "Barriers for holes were compared with 18 photoemission values from three groups, mostly of simple oxides on GaN. A change of insulator within one group's values was 0.63 eV off, against 1.03 eV for predicting no change, but among the metal oxides alone it was hardly better than predicting no change. Barriers for electrons failed the same check (1.6 eV off, no better than no change), and oxynitrides, the interface's own dipole and the other properties are unchecked.", "properties": {"barrier for holes": {"bar": "missed, with an error in a change of 0.63 eV, where 0.5 was allowed and predicting no change gives 1.03", "least_change_taken_as_resolved": "0.65 eV"}}, "failed": {"barrier for electrons": "an error in a change of 1.63 eV, against a bar of 0.50 and 1.60 for predicting no change"}}, "known_limit": "Against 12 measured cases on GaN and SiC, ten of this method's conduction edges were within about 0.8 eV, as often high as low. MgO's was about 3 eV too low, and that of an oxide of Al and Ti 1.5 eV too high. So a change in the barrier for electrons between insulators was no better than predicting none.", "caveats": ["By our own rule, a cell is partly crystallised if its cations' strongest Bragg peak is over half a perfect crystal's. Glassy ones have 0.15 to 0.4 of it, and some lie between.", "The hybrid's gaps of these glasses can miss those of real films by about 2 eV either way. Silica's is 9.9 eV against a measured 8.9 (Afanas'ev and Stesmans, 2000), and MgO's barriers on GaN are 2.3 eV for holes and 0.1 for electrons, against a measured 1.2 and 2.8 (Supardan and colleagues, 2019)."], "quench_ps": 13.8, "partly_crystallised": false, "density_g_cm3": 2.539, "optical_permittivity_zz": 2.596, "gap_ev": {"r2scan": 4.859, "hse06": 5.899, "dielectric_dependent_pbe0": 7.959, "dielectric_dependent_pbe0_with_vibrations": 7.032}, "cations": {"Si": {"anions_around": 3.977, "median_bond_angstrom": 1.639}}, "largest_force_left_ev_angstrom": 0.044, "structure_from_learned_potential": {"lattice_angstrom": [[11.661, 0.0, 0.0], [0.0, 11.661, 0.0], [0.0, 0.0, 11.661]], "sites_fractional": [["O", 0.7579, 0.0045, 0.5245], ["Si", 0.0983, 0.5734, 0.4668], ["Si", 0.9225, 0.5232, 0.6625], ["Si", 0.0881, 0.6869, 0.0287], ["Si", 0.4557, 0.7634, 0.0903], ["O", 0.5216, 0.6902, 0.9923], ["O", 0.2213, 0.8669, 0.292], ["O", 0.0104, 0.8407, 0.2311], ["O", 0.2557, 0.022, 0.649], ["Si", 0.2184, 0.4149, 0.192], ["N", 0.7343, 0.1989, 0.679], ["Si", 0.0361, 0.1088, 0.4356], ["O", 0.2694, 0.2369, 0.588], ["N", 0.9305, 0.0301, 0.3596], ["Si", 0.8339, 0.9713, 0.0103], ["Si", 0.7406, 0.3433, 0.3572], ["O", 0.7972, 0.4922, 0.1089], ["Si", 0.2166, 0.0087, 0.2873], ["N", 0.0802, 0.9667, 0.7812], ["Si", 0.5526, 0.2757, 0.1674], ["O", 0.408, 0.5988, 0.4321], ["N", 0.182, 0.0662, 0.4206], ["N", 0.5074, 0.3408, 0.0434], ["O", 0.0062, 0.4319, 0.9933], ["O", 0.0434, 0.4684, 0.399], ["N", 0.6785, 0.316, 0.2241], ["Si", 0.052, 0.7397, 0.6516], ["O", 0.4097, 0.3719, 0.4887], ["Si", 0.0059, 0.3578, 0.3243], ["N", 0.2914, 0.4475, 0.3012], ["O", 0.6638, 0.4432, 0.4156], ["O", 0.784, 0.6357, 0.4005], ["Si", 0.5968, 0.1796, 0.7618], ["O", 0.1659, 0.3903, 0.8429], ["O", 0.1497, 0.6877, 0.1546], ["O", 0.6526, 0.8083, 0.8391], ["O", 0.0301, 0.2424, 0.4003], ["O", 0.4027, 0.6797, 0.193], ["Si", 0.8081, 0.3588, 0.159], ["Si", 0.3178, 0.7437, 0.719], ["O", 0.1749, 0.176, 0.7889], ["O", 0.7089, 0.9878, 0.9679], ["Si", 0.4655, 0.6237, 0.5665], ["Si", 0.4104, 0.2508, 0.562], ["Si", 0.3785, 0.3777, 0.9906], ["O", 0.1387, 0.5975, 0.9359], ["Si", 0.8173, 0.9447, 0.415], ["Si", 0.8254, 0.6242, 0.0841], ["Si", 0.2059, 0.0426, 0.7799], ["O", 0.8811, 0.9973, 0.1332], ["O", 0.2753, 0.0167, 0.9001], ["O", 0.3283, 0.0553, 0.2204], ["O", 0.8069, 0.7096, 0.1945], ["Si", 0.0293, 0.8591, 0.8646], ["O", 0.4767, 0.1614, 0.8519], ["N", 0.5901, 0.5883, 0.7971], ["Si", 0.1856, 0.2622, 0.8942], ["Si", 0.4626, 0.6768, 0.3178], ["O", 0.4047, 0.1238, 0.4917], ["O", 0.887, 0.3969, 0.6115], ["O", 0.5324, 0.019, 0.3015], ["O", 0.3087, 0.2621, 0.9573], ["Si", 0.9812, 0.9781, 0.2318], ["Si", 0.662, 0.578, 0.4212], ["O", 0.4846, 0.8054, 0.3648], ["Si", 0.5725, 0.889, 0.2886], ["Si", 0.6227, 0.9428, 0.858], ["N", 0.0865, 0.3567, 0.1942], ["O", 0.6578, 0.2293, 0.8888], ["O", 0.9949, 0.7534, 0.7798], ["O", 0.3514, 0.6455, 0.8103], ["O", 0.4307, 0.52, 0.6532], ["O", 0.7602, 0.2678, 0.4721], ["Si", 0.0739, 0.4839, 0.8864], ["O", 0.2831, 0.4418, 0.0732], ["Si", 0.7985, 0.7528, 0.3264], ["Si", 0.6302, 0.6856, 0.9029], ["N", 0.5413, 0.1365, 0.0989], ["O", 0.6733, 0.4156, 0.6512], ["O", 0.3518, 0.8336, 0.0281], ["O", 0.4614, 0.2368, 0.2687], ["O", 0.986, 0.5095, 0.784], ["Si", 0.3225, 0.4647, 0.4338], ["O", 0.9116, 0.9027, 0.9272], ["Si", 0.4461, 0.5458, 0.7912], ["Si", 0.7655, 0.3185, 0.6048], ["O", 0.5865, 0.618, 0.3096], ["Si", 0.3673, 0.9142, 0.9139], ["N", 0.0141, 0.6136, 0.5828], ["Si", 0.542, 0.207, 0.9672], ["O", 0.1157, 0.6841, 0.3795], ["O", 0.8031, 0.5944, 0.6852], ["O", 0.8862, 0.8199, 0.4139], ["O", 0.3438, 0.8565, 0.7903], ["Si", 0.0098, 0.3117, 0.0655], ["O", 0.1068, 0.8134, 0.9696], ["O", 0.4072, 0.446, 0.874], ["Si", 0.9951, 0.9799, 0.6595], ["O", 0.093, 0.2273, 0.9916], ["O", 0.4061, 0.7395, 0.6104], ["O", 0.0153, 0.0883, 0.5735], ["N", 0.6326, 0.0266, 0.7417], ["Si", 0.7511, 0.0561, 0.6575], ["O", 0.0175, 0.8605, 0.5891], ["O", 0.5096, 0.2412, 0.657], ["N", 0.6088, 0.6185, 0.5527], ["Si", 0.6709, 0.5525, 0.6752], ["O", 0.5005, 0.9471, 0.9222], ["O", 0.8667, 0.9946, 0.7105], ["Si", 0.1255, 0.7675, 0.2679], ["O", 0.1029, 0.0413, 0.2086], ["O", 0.2226, 0.5237, 0.5126], ["O", 0.7432, 0.6624, 0.9785], ["Si", 0.4594, 0.1036, 0.2189], ["O", 0.1903, 0.7369, 0.6692], ["O", 0.9538, 0.6583, 0.0438], ["Si", 0.271, 0.1046, 0.5357], ["N", 0.7121, 0.8761, 0.3279], ["O", 0.549, 0.8441, 0.1564], ["N", 0.8812, 0.261, 0.0884], ["N", 0.8668, 0.3783, 0.2958]]}, "structure_after_r2scan": {"lattice_angstrom": [[11.769, -0.114, -0.089], [-0.114, 11.792, 0.023], [-0.089, 0.023, 11.422]], "sites_fractional": [["O", 0.7615, 0.0098, 0.5214], ["Si", 0.1016, 0.5721, 0.4702], ["Si", 0.9197, 0.526, 0.6628], ["Si", 0.09, 0.686, 0.0317], ["Si", 0.4552, 0.7634, 0.0863], ["O", 0.5242, 0.691, 0.9916], ["O", 0.2241, 0.8703, 0.2975], ["O", 0.0149, 0.8393, 0.2356], ["O", 0.252, 0.0242, 0.6509], ["Si", 0.2156, 0.4076, 0.1939], ["N", 0.7377, 0.1998, 0.6825], ["Si", 0.0366, 0.11, 0.4373], ["O", 0.2744, 0.2379, 0.5933], ["N", 0.9342, 0.0302, 0.3572], ["Si", 0.8353, 0.9608, 0.0072], ["Si", 0.7421, 0.3453, 0.3567], ["O", 0.7975, 0.4964, 0.1086], ["Si", 0.2178, 0.0104, 0.2883], ["N", 0.0779, 0.9648, 0.7866], ["Si", 0.5523, 0.2744, 0.1691], ["O", 0.4061, 0.598, 0.4303], ["N", 0.1806, 0.0716, 0.4204], ["N", 0.5002, 0.3342, 0.0427], ["O", 0.0124, 0.4352, 0.9998], ["O", 0.0453, 0.4688, 0.3997], ["N", 0.6788, 0.3203, 0.2211], ["Si", 0.0543, 0.7401, 0.6503], ["O", 0.4115, 0.3733, 0.4914], ["Si", 0.0058, 0.3563, 0.3284], ["N", 0.2903, 0.4446, 0.3031], ["O", 0.672, 0.4456, 0.4164], ["O", 0.779, 0.6416, 0.3981], ["Si", 0.5988, 0.1778, 0.7613], ["O", 0.1573, 0.3916, 0.8366], ["O", 0.1518, 0.6879, 0.1602], ["O", 0.6483, 0.8088, 0.8337], ["O", 0.0278, 0.2437, 0.409], ["O", 0.4009, 0.6796, 0.1887], ["Si", 0.8079, 0.3622, 0.1548], ["Si", 0.3199, 0.7467, 0.7144], ["O", 0.1647, 0.1731, 0.7874], ["O", 0.7112, 0.9819, 0.9672], ["Si", 0.4661, 0.6258, 0.5652], ["Si", 0.4127, 0.2515, 0.5625], ["Si", 0.3746, 0.3747, 0.9881], ["O", 0.1407, 0.5991, 0.9372], ["Si", 0.8187, 0.9479, 0.4123], ["Si", 0.8272, 0.6267, 0.0818], ["Si", 0.2018, 0.0432, 0.7827], ["O", 0.8883, 0.9921, 0.1291], ["O", 0.2771, 0.016, 0.9013], ["O", 0.3297, 0.0576, 0.2231], ["O", 0.8081, 0.7152, 0.1903], ["Si", 0.0295, 0.8547, 0.8679], ["O", 0.4761, 0.1544, 0.8486], ["N", 0.5894, 0.5882, 0.7969], ["Si", 0.1782, 0.2649, 0.8887], ["Si", 0.4631, 0.6726, 0.3147], ["O", 0.4026, 0.1257, 0.4926], ["O", 0.8842, 0.4006, 0.6105], ["O", 0.5303, 0.0142, 0.3079], ["O", 0.3052, 0.2632, 0.943], ["Si", 0.9869, 0.9746, 0.2313], ["Si", 0.6605, 0.5778, 0.4177], ["O", 0.492, 0.7979, 0.3661], ["Si", 0.5726, 0.8879, 0.2892], ["Si", 0.6216, 0.9413, 0.8556], ["N", 0.0846, 0.3493, 0.1986], ["O", 0.6531, 0.2318, 0.8908], ["O", 0.0008, 0.7486, 0.7814], ["O", 0.354, 0.6511, 0.8098], ["O", 0.4265, 0.5239, 0.6523], ["O", 0.7552, 0.2682, 0.4729], ["Si", 0.0734, 0.486, 0.8875], ["O", 0.2786, 0.4314, 0.0723], ["Si", 0.7967, 0.7576, 0.3243], ["Si", 0.6305, 0.6875, 0.9008], ["N", 0.54, 0.1354, 0.1018], ["O", 0.6737, 0.4146, 0.6555], ["O", 0.3522, 0.8312, 0.0227], ["O", 0.4691, 0.233, 0.2766], ["O", 0.9795, 0.5126, 0.7892], ["Si", 0.3219, 0.4637, 0.4383], ["O", 0.9078, 0.8882, 0.9253], ["Si", 0.4443, 0.5507, 0.7921], ["Si", 0.7644, 0.3202, 0.6074], ["O", 0.5817, 0.6097, 0.3036], ["Si", 0.3688, 0.9161, 0.9101], ["N", 0.0147, 0.6132, 0.5833], ["Si", 0.5375, 0.204, 0.9669], ["O", 0.1221, 0.6851, 0.3863], ["O", 0.8017, 0.5952, 0.6832], ["O", 0.8839, 0.8242, 0.415], ["O", 0.3453, 0.8609, 0.7833], ["Si", 0.0071, 0.3119, 0.0653], ["O", 0.1076, 0.8134, 0.9759], ["O", 0.4031, 0.4525, 0.876], ["Si", 0.9925, 0.9781, 0.6625], ["O", 0.0903, 0.231, 0.991], ["O", 0.409, 0.7409, 0.6064], ["O", 0.0158, 0.0859, 0.5766], ["N", 0.6344, 0.028, 0.7401], ["Si", 0.7535, 0.0591, 0.6579], ["O", 0.0156, 0.8605, 0.5911], ["O", 0.5158, 0.2424, 0.6555], ["N", 0.6071, 0.615, 0.551], ["Si", 0.6702, 0.5505, 0.6755], ["O", 0.502, 0.9463, 0.9212], ["O", 0.8657, 0.9946, 0.7127], ["Si", 0.1294, 0.7691, 0.2733], ["O", 0.1065, 0.0384, 0.204], ["O", 0.2241, 0.5217, 0.5176], ["O", 0.7459, 0.666, 0.9736], ["Si", 0.4618, 0.1018, 0.2246], ["O", 0.1925, 0.7397, 0.6624], ["O", 0.9564, 0.6565, 0.0445], ["Si", 0.2706, 0.1078, 0.5381], ["N", 0.7128, 0.879, 0.3237], ["O", 0.5462, 0.8463, 0.1543], ["N", 0.8762, 0.2673, 0.08], ["N", 0.8684, 0.3758, 0.2957]]}, "run_times": ["r²SCAN and HSE06 on the channel's crystal in our DFT code (4 atoms): 11 s on 16 vCPUs (Intel Xeon).", "melt, quench and vibrations of the glass with PET-MAD, 6 runs (121 atoms): 1,526 to 1,768 s each on 4 vCPUs (Intel Xeon).", "r²SCAN relaxation of the glass in our DFT code, 6 runs (121 atoms): 119 to 493 s each on 16 vCPUs (AMD EPYC, Intel Xeon).", "levels of the glass in our DFT code, once with HSE06 and twice with dielectric-dependent PBE0, 6 runs (121 atoms): 172 to 542 s each on 16 vCPUs (AMD EPYC, Intel Xeon).", "melt and quench of the insulator on the channel with PET-MAD, 10 runs (303 atoms): 851 to 1,720 s each on 16 vCPUs (AMD EPYC, Intel Xeon).", "r²SCAN relaxation of the stack in our DFT code, 10 runs (393 atoms): 358 to 1,155 s each on 16 vCPUs (AMD EPYC, Intel Xeon)."]}